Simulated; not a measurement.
{"formula": "K2CdSb(SH)S3", "space_group": "P-1", "property": "electric field gradients and quadrupole couplings", "method": {"name": "r²SCAN+rVV10", "program": "dft", "known_error": "In our tests on 74 crystals, 83 quadrupole couplings of various elements lay typically 10% from the measured ones, and within 25% four times in five, though small ones can be far off."}, "notes": ["The gradients are for atoms at rest. Vzz is the tensor's principal value of largest size. A coupling is the size of eQVzz/h, for the isotope's tabulated quadrupole moment Q (Stone, IAEA, INDC(NDS)-0833, 2021). A site's number counts its element's sites in the structure's order.", "Spin–orbit coupling is left out, which can move the gradients at and beside Sb. In our tests it moved some heavy elements' by next to nothing, and Bi's in Bi₂Se₃ by over half.", "Our tests had no ²H.", "The remaining notes are on the crystal's structure and ground state.", "The gap in r²SCAN+rVV10 is typically 20 to 30% too narrow, by our tests."], "caution": "Some of these results are doubtful; see the notes after them.", "values": {"sites": {"K1": {"Vzz_1e21_V_per_m2": -1.17, "asymmetry": 0.47, "isotope": "39K", "quadrupole_coupling_size_MHz": 1.71, "highest_NQR_line_MHz": 0.887}, "K2": {"Vzz_1e21_V_per_m2": 0.67, "asymmetry": 0.64, "isotope": "39K", "quadrupole_coupling_size_MHz": 0.974, "highest_NQR_line_MHz": 0.519}, "Cd": {"Vzz_1e21_V_per_m2": 5.06, "asymmetry": 0.39}, "Sb": {"Vzz_1e21_V_per_m2": -27.8, "asymmetry": 0.04, "Vzz_axis": "at 55° to its shortest bond (to S)", "isotope": "121Sb", "quadrupole_coupling_size_MHz": 366, "highest_NQR_line_MHz": 110}, "H": {"Vzz_1e21_V_per_m2": 2.19, "asymmetry": 0.04, "isotope": "2H", "quadrupole_coupling_size_MHz": 0.151, "highest_NQR_line_MHz": 0.115}, "S1": {"Vzz_1e21_V_per_m2": 12.3, "asymmetry": 0.65, "isotope": "33S", "quadrupole_coupling_size_MHz": 20.7, "highest_NQR_line_MHz": 11.1}, "S2": {"Vzz_1e21_V_per_m2": 16.0, "asymmetry": 0.67, "isotope": "33S", "quadrupole_coupling_size_MHz": 26.9, "highest_NQR_line_MHz": 14.4}, "S3": {"Vzz_1e21_V_per_m2": 10.2, "asymmetry": 0.91, "isotope": "33S", "quadrupole_coupling_size_MHz": 17.0, "highest_NQR_line_MHz": 9.62}, "S4": {"Vzz_1e21_V_per_m2": 12.4, "asymmetry": 0.75, "isotope": "33S", "quadrupole_coupling_size_MHz": 20.8, "highest_NQR_line_MHz": 11.4}}}, "structure": {"cell": {"a": 7.195, "b": 7.477, "c": 8.756, "alpha": 77.16, "beta": 88.62, "gamma": 87.39}, "sites": [["K", "2i", 0.203, 0.1533, 0.0564], ["K", "2i", 0.2613, 0.8798, 0.5741], ["Cd", "2i", 0.2591, 0.6157, 0.2042], ["Sb", "2i", 0.2605, 0.3786, 0.6146], ["H", "2i", 0.3842, 0.6365, 0.8766], ["S", "2i", 0.0012, 0.1841, 0.7065], ["S", "2i", 0.2064, 0.602, 0.9217], ["S", "2i", 0.3133, 0.2923, 0.362], ["S", "2i", 0.4892, 0.1658, 0.7631]], "relaxed_in": "r²SCAN+rVV10", "starting_structure": "a calculated one from the Open Quantum Materials Database"}, "ground_state": {"method": "r²SCAN+rVV10", "program": "dft", "energy_above_hull_meV_per_atom": 0, "magnetic_order": "none"}, "notes_on_the_results": {"notes": ["By Löwdin's projections, Sb's p orbital along the axis of Vzz holds 1.08 electrons, and the two across it 0.75 each on average. These counts move charge from anions to cations, so they compare only between sites with like neighbours, and to about 0.03 electron. In our tests such counts followed large changes of a gradient, but not always those of about 10%.", "Where the asymmetry is near 1, Vzz's sign and axis say little."]}, "run_times": {"this_property": ["r²SCAN+rVV10 single point with electric field gradients (18 atoms, 90 k-points): 14 s on 16 vCPUs (AMD EPYC).", "r²SCAN+rVV10 single point (18 atoms, 90 k-points): 21 s on 16 vCPUs (AMD EPYC).", "Together these used 9.3 vCPU-minutes."]}}